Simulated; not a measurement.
{"property": "adsorption energy", "adsorbate": "SiCl2", "adsorbate_name": "silicon dichloride", "adsorbate_formula": "Cl2Si", "surface": "bare NiSi(010), in the setting Pnma, whose b is the shortest axis", "series": ["Adsorption of SiCl2 on bare silicides and aluminides, changing the compound"], "definition": "The energy of the slab with one adsorbate, less those of the relaxed clean slab and the free adsorbate, so that a negative one means binding. It has no zero-point, thermal or spin–orbit term.", "method": "Plane-wave PAW DFT, with a dipole correction and Gaussian smearing of 0.2 eV, extrapolated to none. r²SCAN+rVV10 relaxed the slabs at a cutoff of 570 eV with a shifted 2×2 mesh, and their energies are single points with a shifted 3×3 mesh. rev-vdW-DF2 and vdW-DF2 each relaxed the lowest structure and its references again, with no search of its own (so a looser form may be lower in it) and with the slab scaled to its own lattice, at 510 eV (570 for vdW-DF2). The free adsorbate is in a box, at Γ with 0.01 eV of smearing. The DFT code's cutoffs are the middle of a smooth edge, and its single points have its search for lower electronic states. The slab's runs have no spin.", "slab": "The slab was cut from the bulk crystal, with 5 atomic layers. The lowest 2 are held at the bulk's places. Its cell has 40 Ni and 40 Si, and one adsorbate on one side, which is 0.89 per nm².", "search": "The learned potential PET-MAD with D3 and another learned potential proposed poses from 208 starts and 24 further moves. DFT took a few steps in 12 trials, and went on to relax 4. The search was for the whole molecule, and didn't look for its reactions, whose products may lie much lower. Starts were put in contact, so a barrier may lie between the gas and a structure here.", "known_errors": "This sort of face wasn't checked against measurements. On others r²SCAN+rVV10 mostly bound small adsorbates too strongly, with mean errors of 23% for atoms, radicals and CO on bare metals, 31% for other molecules there and 41% on bare conducting compounds. Against the RPA on its own structures, on Cu, Ru, Mo and TiN, r²SCAN+rVV10 bound molecules more strongly by 0.42 eV on average (44%, in 38 cases), and atoms and radicals by 0.45 eV (12%, in 17). rev-vdW-DF2 did so by 21% and 13%. In 70 random cases, two searches that were at least as thorough as this one differed by over 0.05 eV in five (by up to 1.2 eV, or about 50%), and in a sixth only one of them found a minimum with the molecule whole. So a lower structure is missed in a few per cent or more. In 25 cases, 1.3 to 2 times the area moved the energy by 0.02 eV on average (1%), and 0.19 at most. On ten metallic faces two more held layers moved CO's and O's energies by 0.06 eV on average (2%), and by 0.13 at most.", "notes": ["This five-layer slab takes a (1×2) distortion of up to 0.5 Å, which is calculated and not a measured one, and an adsorbate can change it.", "The energies here count from a higher, metastable form."], "doubts": ["Some of these results are doubtful; see the notes after them."], "adsorption_energy_eV": {"r²SCAN+rVV10": -3.25, "rev-vdW-DF2": -2.71, "vdW-DF2": -1.88}, "agreement": "The 3 functionals agree on the sign. They span 1.37 eV, or 42% of r²SCAN+rVV10's value.", "lower_product_from_another_start": {"about": "So in r²SCAN+rVV10 the whole adsorbate is at best metastable. The barrier to this wasn't calculated and may be high, and other products may lie lower.", "binding": "It is split into ClSi (bonded to the surface's Ni and Si) and Cl (bonded to the surface's Si). Within the adsorbate 1 Si–Cl bond opened.", "energy_from_the_same_zero_eV": {"r²SCAN+rVV10": -3.53, "rev-vdW-DF2": -3.08, "vdW-DF2": -2.04}}, "in_r²SCAN+rVV10": {"geometry": {"about": "A bond here is a distance within 0.4 Å of the sum of two covalent radii, or 0.3 Å with H.", "binding": "Its Si is bonded to 2 Si of the surface; 1 of its Cl is bonded to 1 Ni of the surface.", "bonds_to_the_surface": {"adsorbate Si (which had bonds to 2 Cl) to surface Si": {"ang": [2.32, 2.38], "bond_index_ICOBI": [0.85, 0.82]}, "adsorbate Cl (which had bonds to 1 Si) to surface Ni": {"ang": [2.47], "bond_index_ICOBI": [0.15]}}, "height_of_its_lowest_Si_over_the_outermost_Ni_and_Si_ang": 1.67, "its_most_changed_bonds_free_and_adsorbed_ang": {"Si–Cl": [[2.08, 2.15], [2.079, 2.06]]}, "angles_free_and_adsorbed_deg": {"at its bonded Si": [[101.5], [106.8]]}, "largest_move_in_the_slab_but_for_H_ang": {"Si": 0.19}, "shortest_distance_to_its_periodic_images_ang": 8.74}, "parts_of_the_energy_eV": {"straining_the_slab": 0.21, "straining_the_adsorbate": 0.06, "joining_the_two_in_those_shapes": -3.52}, "rVV10's_term_within_the_whole_eV": -0.35, "bader_charges_e": {"net_on_the_adsorbate's_atoms": -0.33, "at_its_closest_bonds_before_and_after": {"adsorbate Si (which had bonds to 2 Cl)": [1.51, 1.17], "surface Si": [0.27, 0.28], "adsorbate Cl (which had bonds to 1 Si)": [-0.76, -0.73], "surface Ni": [-0.53, -0.34]}}, "dipole_of_the_free_adsorbate_debye": 0.78, "work_function_clean_and_covered_eV": [4.81, 4.97], "d_band_centre_of_the_clean_site_from_the_fermi_level_eV": {"Ni": -1.97}, "vibrations": {"about": "Harmonic and unscaled. The slab is fixed but for atoms bonded to the adsorbate (unless 6.5 or more times as heavy as their partner), so some modes are partly the slab's. The zero-point change is with all of it fixed. The adsorbed list has only modes with over 12% of their kinetic energy on the adsorbate. Modes against the surface are rough, and those under 100 cm⁻¹ aren't listed.", "free_per_cm": [509, 504, 197], "adsorbed_per_cm": [560, 472, 440, 373, 223, 219, 195, 191, 130, 115], "change_of_zero_point_energy_on_adsorption_eV": 0.05}, "other_relaxed_structures": [{"binding": "Its Si is bonded to 2 Si of the surface; 1 of its Cl is bonded to 1 Ni of the surface.", "closest_bonds": ["adsorbate Si (which had bonds to 2 Cl) to surface Si, 2.35 Å", "adsorbate Si (which had bonds to 2 Cl) to surface Si, 2.38 Å"], "energy_from_the_same_zero_eV": -3.2}, {"binding": "Its Si is bonded to 2 Ni and 1 Si of the surface; 1 of its Cl is bonded to 1 Ni of the surface. Within the slab 1 Si–Si and 2 Ni–Si bonds opened and 1 Ni–Si and 1 Si–Si bonds formed.", "closest_bonds": ["adsorbate Si (which had bonds to 2 Cl) to surface Ni, 2.25 Å", "adsorbate Cl (which had bonds to 1 Si) to surface Ni, 2.29 Å"], "energy_from_the_same_zero_eV": -3.19}], "structure": {"about": "In Å, from the slab's nearest atom, with z along the outward normal.", "cell_ang": [[10.179, 0.0, 0.0], [0.0, 11.095, 0.0], [0.0, 0.0, 28.0]], "adsorbate": ["Si -1.20 1.21 1.58", "Cl -0.50 2.13 3.28", "Cl -2.35 -0.49 2.22"], "nearest_atoms_of_the_slab": ["Si 0.00 0.00 0.00", "Si -2.50 2.54 0.09", "Ni -1.74 -1.53 0.06", "Ni -1.58 0.96 -1.57", "Ni -4.24 -2.27 -0.19", "Si -5.10 -0.09 -0.12", "Si -0.74 3.18 -1.52", "Ni 0.94 1.59 -1.51", "Si -3.15 -0.68 -1.52", "Ni 0.80 4.02 -0.12"]}}, "as_the_other_functionals_relaxed_it": {"rev-vdW-DF2": {"lattice_longer_by_percent": 0.9, "bond_from_its_Si_to_Si_ang": 2.33, "clean_slab's_largest_move_from_r²SCAN+rVV10's_scaled_one_ang": 0.5}, "vdW-DF2": {"lattice_longer_by_percent": 4.0, "binding": "Its Si is bonded to 2 Si of the surface.", "bond_from_its_Si_to_Si_ang": 2.38, "clean_slab's_largest_move_from_r²SCAN+rVV10's_scaled_one_ang": 0.5}}, "orbital_levels_from_the_vacuum_eV": {"about": "An empty level within 1.2 eV of the vacuum is left out.", "r²SCAN+rVV10": {"free_adsorbate": {"highest_filled": -6.88, "lowest_empty": -3.58}}}, "notes_on_the_results": {"doubts": ["In rev-vdW-DF2 an atom of the slab far from the adsorbate moved by 0.2 Å, so that value may depend on the size of the cell, and compare two forms of the slab."]}, "runs_below": "They are those on the slab with its adsorbate, and any that ran out of memory. The references' had like inputs, and are left out with their warnings. The first steps were stopped after six on purpose, which the DFT code can call a failure.", "run_times": ["relaxations with a learned potential, and not DFT (83 atoms): 24 s on one shared H100.", "search for poses with the learned potential PET-MAD-S 1.6.0 and D3 (83 atoms): 635 s on 16 vCPUs (AMD EPYC).", "r²SCAN+rVV10 first steps from several poses in the DFT code, 4 runs (83 atoms): 394 to 1,246 s each on 8 vCPUs (AMD EPYC, Intel Xeon).", "r²SCAN+rVV10 relaxation, 2 runs (83 atoms): 410 to 518 s each on 8 vCPUs (Intel Xeon).", "r²SCAN+rVV10 forces at displaced structures, for vibrations, in the DFT code (83 atoms): 2,266 s on 8 vCPUs (AMD EPYC).", "run in the DFT code that needed more memory: 463 s on 8 vCPUs (AMD EPYC).", "r²SCAN+rVV10 single point (83 atoms): 524 s on 16 vCPUs (Intel Xeon).", "r²SCAN+rVV10 single point, 3 runs (83 atoms): 387 to 625 s each on 8 vCPUs (AMD EPYC, Intel Xeon).", "rev-vdW-DF2 relaxation, 2 runs (83 atoms): 215 to 457 s each on 8 vCPUs (AMD EPYC, Intel Xeon).", "rev-vdW-DF2 single point, 2 runs (83 atoms): 73 to 541 s each on 8 vCPUs (AMD EPYC, Intel Xeon).", "vdW-DF2 relaxation, 2 runs (83 atoms): 673 to 763 s each on 8 vCPUs (Intel Xeon).", "vdW-DF2 single point, 2 runs (83 atoms): 83 to 298 s each on 8 vCPUs (AMD EPYC, Intel Xeon)."]}